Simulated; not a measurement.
{"formula": "Ba5Re3O15Cl", "space_group": "P6_3cm", "property": "point defect", "of": {"defect": "Tm on Ba's site", "site": ["Ba", "4b", "1/3", "2/3", 0]}, "method": {"name": "r²SCAN supercell at one k-point, searched from several starting structures in PBEsol, corrected for its size, and set against HSE06's band edges, with the 4f electrons of Tm held in the core, as many as Tm³⁺ has", "program": "VASP 6.6.1, with our DFT code for the band edges and the permittivity, and pydefect 0.10.1 for the correction", "known_error": "This sort of defect wasn't checked systematically, but donors' levels deeper than 0.1 eV were 0.4 eV from measured ones on average, and anion vacancies' 0.6 eV; any level at which the 4f shell of Tm gains or loses an electron is missing, and so is any charge that needs one; formation energies were 0.5 eV off for Schottky and Frenkel pairs, nearly all in halides, and a like calculation of neutral oxygen vacancies was 0.8 eV off."}, "notes": ["Charges from +1 to −1 were calculated, in a supercell of 96 atoms whose images lie 11.0 Å apart. There, at one mean-value k-point, away from Γ, VASP relaxed eleven defect structures with PBEsol, and then, with r²SCAN, the best at each charge that the defect held. A relaxation stops, often at its first step in the second functional, once it is predicted to gain under 4 meV more in the first or 8 meV in the second, and that gain is counted. One that runs out of steps may have up to 50 meV left. The size correction (after Kumagai and Oba) uses a static permittivity of 10.9 to 12.0 by axis. Of two sites it is on the one that is lowest at a charge of +1, by 0.62 eV in PBEsol. Its other charges were started only there, and on another site its levels may differ.", "The band edges are HSE06's, by our DFT code, 4.1 eV apart. Aligned by the mean electrostatic potential, HSE06's valence-band top lies 0.75 eV below r²SCAN's, and its conduction-band bottom 0.34 eV above r²SCAN's, whose gap is 3.01 eV with the supercell's settings. These values leave out spin–orbit coupling, which narrows the ground state's gap by 0.03 eV. Unless it is said below, a deep level stays put while those edges move, so its depth changes by that edge's shift.", "Only the nearest neighbours are listed, so longer bonds may be left out.", "The remaining notes are on the crystal's structure and ground state.", "The gap in r²SCAN is typically 20 to 30% too narrow, by our tests."], "caution": "Some of these results are doubtful; see the notes after them.", "structure": {"cell": {"a": 10.963, "c": 7.811}, "sites": [["Ba", "4b", "1/3", "2/3", 0], ["Ba", "6c", 0.2632, 0, 0.2396], ["Re", "6c", 0.3916, 0, 0.7946], ["O", "6c", 0.2965, 0, 0.6165], ["O", "12d", 0.1304, 0.5527, 0.2551], ["O", "12d", 0.1316, 0.3897, 0.9353], ["Cl", "2a", 0, 0, 0.4565]], "relaxed_in": "r²SCAN", "starting_structure": "a calculated one from the Materials Project"}, "values": {"stable_charges": null, "transition_levels": null, "formation_energy_with_fermi_level_at_valence_band_top_eV": null, "formation_energy_with_fermi_level_in_mid_gap_eV": null}, "ground_state": {"method": "r²SCAN", "program": "our DFT code", "energy_above_hull_meV_per_atom": 0, "magnetic_order": "none"}, "notes_on_the_results": {"notes": ["The defect's levels aren't settled, since at a charge of 0 and −1 a run didn't finish or didn't settle.", "The study goes on without counting those runs of the defect, so none of the numbers below is settled. That leaves no calculated state at a charge of −1, though one there may be stable. It may lie far lower, so any formation energy below may be far too high, and any charge beyond those that were calculated is a guess. As the Fermi level rises through the gap, the defect's charge goes from +1 to 0. (+1/0) lies 2.73 eV above the valence-band top and 1.37 eV below the conduction-band bottom: its electron traps itself on a single Re (one with 5 O neighbours). That comes from the closed shell's own orbital, counted from the band edge, which avoids the self-interaction that spreads such a carrier. This level moves with that edge, so HSE06's shift is no part of its depth.", "At a charge of +1, it has 9 O at 2.34 to 2.61 Å, where Ba had 9 O at 2.72 to 2.78 Å. At a charge of 0 the defect has the trapped electron. 63% of its orbital is on one Re, with 25% in all on three O nearby. The Re's 5 bonds to O, of 1.75 to 1.88 Å, change by between −0.01 and +0.07 Å. Farther out, one Tm at 3.54 Å moves most, by 0.19 Å.", "Formation energy, not settled: −0.50 eV with the Fermi level in mid-gap (−2.55 eV at the valence-band top and 0.18 eV at the conduction-band bottom), under the conditions of growth that favour the defect most, with chemical potentials, counted from the elements at 0 K, of −6.76 eV for Tm and −4.86 eV for Ba, in equilibrium with solid BaRe₂O₈ (structure by analogy), solid BaReO₄Cl (structure by analogy) and solid Tm₅Re₂O₁₂ from the Materials Project. Where the energy is below zero, the defect would form until it had moved the Fermi level. The competing phases have Tm only as trivalent, so a real phase with another valence could raise the defect's least cost.", "At a charge of 0 the defect can capture a hole from the valence-band top, which frees 2.73 eV. Its luminescence isn't settled, since its levels aren't, so these numbers are only for information. The atoms then move, by 4.2 amu^½ Å in mass-weighted distance, and give 0.92 eV to phonons, so the emission peaks at 1.81 eV. Of that relaxation, 0.27 eV is the correction for the cell's size, mostly for the ions' polarisation beyond it. The motion and its forces are only those within the cell. By the forces that set off that motion, the phonons' mean energy is 67 meV, and so the Huang–Rhys factor is 14. That makes the band 0.59 eV wide at half its height in the cold, and 0.63 eV at 300 K. The two states' parabolas cross 0.90 eV up, which is the classical barrier to capture without light. Any error in HSE06's gap passes into these energies.", "At a charge of −1 at least one starting structure didn't settle, or rearranged the whole cell, and is left out. The 4f electrons of Tm are held in the core, so any band edge, level or trapping that they would bring is left out."]}, "run_times": {"this_property": ["Our DFT code, r²SCAN single point (48 atoms, 3×3×3 k-mesh): 29 s on 4 vCPUs (AMD EPYC 9R45).", "Our DFT code, HSE06 single point with band energies (48 atoms, 12 k-points, bands at 1 k-point): 3.5 min on 32 vCPUs (Intel Xeon).", "Our DFT code, r²SCAN single point with band energies (48 atoms, 36 k-points, bands at 4 k-points): 27 s on 16 vCPUs (Intel Xeon).", "Our DFT code, r²SCAN DFPT Γ-point phonons, permittivity and Born charges with their ground state (48 atoms, 3×3×3 k-mesh, further k-points of its own for the field's response): 11 s on one H100 GPU.", "pydefect, finite-size charge corrections, 13 runs: 2 to 4 s each on 4 vCPUs, summing to 38 s.", "Its runs, timed or not, include those on the perfect crystal, and any on an element, but not those behind its hull of competing phases."]}}